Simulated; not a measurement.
{"formula": "RbSn2BrCl4", "space_group": "I4/mcm", "property": "refractive index and optical absorption", "method": {"name": "r²SCAN+rVV10 by independent particles, moved to HSE06's gap, without excitons, local fields, phonons or spin–orbit coupling", "program": "dft", "known_error": "In our tests on 54 crystals with direct gaps over 1.2 eV, it missed the refractive index measured below the gap by 3% on average, while Abbe numbers were about a quarter too high, and absorption near the edge was often only half the measured."}, "notes": ["The onsets share the error of HSE06's gap. In our tests on 31 oxides and halides of Zn, Cd, Ga, In, Ge, Sn or Sb, HSE06's gap was nearly always narrower than the measured one, by 0.55 eV on average.", "Coordinates of k are in the reciprocal axes of the conventional cell.", "The remaining notes are on the crystal's structure and ground state.", "The gap of a halide in r²SCAN+rVV10 is typically 25 to 35% too narrow, by our tests."], "caution": "Some of these results are doubtful; see the notes after them.", "values": {"refractive_index_at_long_wavelengths": 2.07, "electronic_permittivity": 4.29, "refractive_index_at_589_nm": 2.17, "refractive_index_at_589_nm_by_polarisation": {"across c": 2.24, "along c": 2.04}, "birefringence_at_long_wavelengths": 0.138, "birefringence_at_589_nm": 0.194, "abbe_number": 13, "onset_of_direct_absorption_at_1_per_μm_eV": 3.45, "onset_above_band_gap_eV": 0.08, "onset_of_direct_absorption_at_10_per_μm_eV": 3.65, "direct_absorption_at_589_nm_per_μm": 0, "efficiency_of_an_ideal_solar_cell_0.5_μm_thick_by_direct_absorption_percent": 1.4}, "structure": {"cell": {"a": 8.198, "c": 14.1}, "sites": [["Rb", "4a", 0, 0, 0.25], ["Sn", "8h", 0.1769, 0.6769, 0], ["Br", "4c", 0, 0, 0], ["Cl", "16l", 0.1701, 0.6701, 0.3671]], "relaxed_in": "r²SCAN+rVV10", "starting_structure": "a calculated one, made by putting other elements into a structure from the Materials Project or the Crystallography Open Database and relaxing it with the learned potential PET-OMat"}, "ground_state": {"method": "r²SCAN+rVV10", "program": "dft", "energy_above_hull_meV_per_atom": 14, "magnetic_order": "none"}, "notes_on_the_results": {"notes": ["Every transition is moved up by 0.49 eV, which makes the least direct gap 3.45 eV, as in HSE06. The band gap in HSE06 is 3.37 eV, and without phonons nothing is absorbed between the two.", "The transition across r²SCAN+rVV10's least direct gap, at the zone-boundary point k = (0, 0, 1), is allowed: its Kane energy 2|p|²/m is 3.90 eV, as a mean over polarisations (5.8 across c and 0.00 along c). That is summed over the 2 transitions within about 0.03 eV of the lowest.", "Some polarisation reaches 1 per μm at 3.45 eV, and at 4.61 eV all of them do, a spread of 1.16 eV. By axis, it is first reached at 3.45 eV across c and 4.61 eV along c.", "Up to 10 eV, the mean ε₂, smoothed by 0.1 eV, has peaks of 3.8 at 3.9 eV and 6.7 at 6.4 eV.", "Spin–orbit coupling, which is left out, narrows the least direct gap by 0.08 eV, and may move the onsets by as much."]}, "run_times": {"this_property": ["HSE06 single point with band energies (16 atoms, 3×3×3 k-mesh, bands at 4 k-points): 30 s on 16 vCPUs (Intel Xeon).", "r²SCAN+rVV10 single point with independent-particle optics (16 atoms, 32 k-points, 156 bands, k·p interpolation between the k-points): 1.8 min on 4 vCPUs (Intel Xeon).", "r²SCAN+rVV10 single point with independent-particle optics (16 atoms, 32 k-points, 1 k-point for the optics, 36 empty bands): 46 s on 4 vCPUs (Intel Xeon).", "Together these used 18 vCPU-minutes."]}}